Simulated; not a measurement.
{"formula": "BaSr2(PO4)2", "space_group": "R-3m", "property": "spin–orbit splittings at the band edges", "method": {"name": "r²SCAN with spin–orbit coupling", "program": "dft", "known_error": "In our tests on 11 semiconductors with no atom heavier than tellurium, r²SCAN's split-off energies were typically 5% under the measured ones (in Carrier and Wei, arXiv:cond-mat/0403409), while its gaps are usually too narrow, and its spin splittings have had only one test against measurement (Sakano et al., arXiv:1205.3005)."}, "notes": ["The bands, and so the gap, were made self-consistent with spin–orbit coupling, with no atom moved.", "The crystal has an inversion, which with time reversal keeps every level twofold, so no band's spins are split.", "Coordinates of k are in the reciprocal axes of the conventional cell.", "The remaining notes are on the crystal's structure and ground state.", "The gap in r²SCAN is typically 20 to 30% too narrow, by our tests."], "structure": {"cell": {"a": 5.448, "c": 20.258}, "sites": [["Ba", "3a", 0, 0, 0], ["Sr", "6c", 0, 0, 0.208], ["P", "6c", 0, 0, 0.4101], ["O", "6c", 0, 0, 0.3341], ["O", "18h", 0.1541, 0.8459, 0.5636]], "relaxed_in": "r²SCAN", "starting_structure": "a calculated one from the Materials Project"}, "values": {"r²SCAN_gap_without_the_coupling_eV": 6.39, "r²SCAN_gap_with_the_coupling_eV": 6.38, "valence_top_at": "zone-boundary point k = (0, 0, 1.5)", "conduction_bottom_at": "Γ", "valence_spin_splitting_meV": 0, "valence_spin_splitting_coefficient_α_eV_Å": 0, "conduction_spin_splitting_meV": 0, "conduction_spin_splitting_coefficient_α_eV_Å": 0}, "ground_state": {"method": "r²SCAN", "program": "dft", "energy_above_hull_meV_per_atom": 13, "magnetic_order": "none"}, "notes_on_the_results": {"notes": ["Without the coupling, neither edge is a threefold level that lies clear of the other bands, so no split-off energy is given."]}, "run_times": {"this_property": ["r²SCAN+SOC single point with band energies (13 atoms, 108 k-points, with a search for the band edges over many further k-points): 10 s on 16 vCPUs (AMD EPYC)."]}}